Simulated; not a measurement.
{"formula": "YScO3", "space_group": "Ibca", "property": "Seebeck coefficient against doping and temperature", "of": {"carriers": "holes"}, "method": {"name": "Boltzmann equation at a constant relaxation time, on HSE06's bands with spin–orbit coupling, as our own script fitted them to its levels and r²SCAN's", "program": "The DFT code and BoltzTraP2 26.3.1"}, "notes": ["BoltzTraP2 interpolated the bands from 76 k-points that symmetry leaves distinct, and misses further points near the edges by about 2 meV.", "Each mass is that of one parabolic band with as many holes and the same conductivity or Seebeck coefficient.", "The values without an axis are for grains of all orientations side by side.", "While one sign of carrier conducts, the coefficient depends on how the relaxation time changes with energy, and not on its length. The second set of values has scattering in proportion to the density of states, which in doped crystals missed measurements by more, nearly always falling short, and sometimes had the wrong sign.", "Doping only moves the Fermi level in the static crystal's bands, which is crude at 10²¹ per cm³. Phonon drag and polarons are left out, and whether the crystal can be so doped or so heated isn't calculated.", "The remaining notes are on the crystal's structure and ground state.", "The gap in r²SCAN is typically 20 to 30% too narrow, by our tests."], "caution": "Some of these results are doubtful; see the notes after them.", "structure": {"cell": {"a": 10.187, "b": 10.213, "c": 10.293}, "sites": [["Y", "8d", 0.25, 0.0322, 0], ["Y", "8e", 0, 0.25, 0.0361], ["Sc", "8b", 0.25, 0.25, 0.25], ["Sc", "8c", 0.4626, 0, 0.25], ["O", "16f", 0.1098, 0.1505, 0.8744], ["O", "16f", 0.1163, 0.1082, 0.1616], ["O", "16f", 0.1577, 0.1224, 0.6182]], "relaxed_in": "r²SCAN", "starting_structure": "an ordered model of a disordered alloy, made by putting other elements into a structure from the Materials Project or the Crystallography Open Database and relaxing it with the learned potential PET-OMat"}, "values": {"net_doping_per_cm3": [1e+18, 1e+19, 1e+20, 1e+21], "seebeck_coefficient_microvolt_per_K": {"300 K": [706, 508, 312, 128], "600 K": [779, 581, 382, 188], "900 K": [818, 620, 421, 224]}, "seebeck_coefficient_with_scattering_by_density_of_states_microvolt_per_K": {"300 K": [646, 448, 254, 81], "600 K": [741, 543, 346, 157], "900 K": [789, 591, 393, 198]}, "seebeck_coefficient_by_axis_microvolt_per_K": {"a": {"300 K": [686, 488, 292, 112], "600 K": [762, 564, 366, 172], "900 K": [803, 605, 407, 210]}, "b": {"300 K": [733, 535, 338, 156], "600 K": [803, 605, 407, 210], "900 K": [835, 637, 438, 240]}, "c": {"300 K": [724, 526, 328, 132], "600 K": [784, 586, 387, 190], "900 K": [822, 624, 426, 229]}}, "conductivity_over_relaxation_time_1e18_per_ohm_m_s": {"300 K": [0.0081, 0.08, 0.78, 6.4], "600 K": [0.005, 0.05, 0.49, 4.4], "900 K": [0.0037, 0.037, 0.36, 3.3]}, "conductivity_over_relaxation_time_by_axis_1e18_per_ohm_m_s": {"a": {"300 K": [0.013, 0.13, 1.2, 8.8], "600 K": [0.0067, 0.067, 0.66, 5.6], "900 K": [0.0046, 0.046, 0.45, 4.1]}, "b": {"300 K": [0.0046, 0.046, 0.46, 4.2], "600 K": [0.0036, 0.036, 0.35, 3.3], "900 K": [0.0029, 0.029, 0.29, 2.7]}, "c": {"300 K": [0.0069, 0.069, 0.69, 6.1], "600 K": [0.0047, 0.047, 0.46, 4.2], "900 K": [0.0035, 0.035, 0.35, 3.2]}}, "fermi_level_below_the_valence_band_top_eV": {"300 K": [-0.16, -0.1, -0.03, 0.04], "600 K": [-0.37, -0.25, -0.13, 0.0], "900 K": [-0.61, -0.43, -0.25, -0.06]}, "conductivity_mass_in_electron_masses": {"300 K": [3.5, 3.5, 3.6, 4.4], "600 K": [5.6, 5.7, 5.7, 6.5], "900 K": [7.7, 7.7, 7.8, 8.4]}, "seebeck_mass_in_electron_masses": {"300 K": [5.2, 5.2, 5.2, 4.9], "600 K": [4.6, 4.6, 4.5, 4.3], "900 K": [4.1, 4.1, 4.1, 3.9]}, "highest_power_factor_over_relaxation_time_1e10_W_per_m_K2_s": {"300 K": 12, "600 K": 15, "900 K": 17}, "doping_at_that_power_factor_per_cm3": {"300 K": 5e+20, "600 K": 1e+21, "900 K": 1e+21}, "seebeck_coefficient_at_that_power_factor_microvolt_per_K": {"300 K": 177, "600 K": 188, "900 K": 224}, "gap_of_these_bands_eV": 5.61}, "ground_state": {"method": "r²SCAN", "program": "dft", "energy_above_hull_meV_per_atom": 38, "magnetic_order": "none"}, "notes_on_the_results": {"notes": ["The bands are r²SCAN's, corrected by a fit to HSE06's own levels at 47 k-points. Near the edges the fit misses a point that is left out of it by about 7 meV, on average.", "The bands have a gap of 5.61 eV, against a gap of 4.54 eV in r²SCAN with spin–orbit coupling.", "Within 0.3 eV of their top, the valence bands have maxima at Γ (one valley), at Γ (one valley, 0.04 eV lower), at Γ (one valley, 0.10 eV lower), at a point near k = (0.78, 0.17, 0.02) (2 valleys, 0.16 eV lower) and further off at other points. Here k is in the reciprocal axes of the conventional cell. Valleys with a barrier of under 15 meV between them count as one.", "The highest power factor is sought among the dopings of 10¹⁷ to 10²¹ per cm³ that give the coefficient the carriers' own sign, and leave the Fermi level within 0.5 eV of the gap. At 600 and 900 K it is still rising at one of those limits.", "The remaining notes are on the crystal's structure and ground state.", "Another structure of this formula, one from the Materials Project in space group Pnma, lies 23 meV per atom below the crystal."], "on_the_method": {"known_error": "In our only tests with gaps over 1 eV in r²SCAN, on three oxides and TiCoSb, whose gaps reach 2.2 eV, it fell short of all 14 measured coefficients, typically by a third."}}, "run_times": {"this_property": ["r²SCAN+SOC single point with band energies, 6 runs (40 atoms, 3×3×3 k-mesh): from 25 s (bands at 5 k-points) to 86 s (bands at 38 k-points) on 16 vCPUs (AMD EPYC), summing to 5.1 min.", "Gaussian-process model of a hybrid's correction to the bands, 4 runs: 1 to 3 s each on 4 vCPUs (AMD EPYC), summing to 8 s.", "HSE06+SOC single point with band energies, 7 runs (40 atoms, 2×2×2 k-mesh, bands at 6 k-points, light settings): 2.2 to 14 min each on 32 vCPUs, summing to 30 min.", "BoltzTraP2, band interpolation and Boltzmann transport (40 atoms, 37 bands, 76 irreducible k-points): 9 s on 4 vCPUs (AMD EPYC).", "BoltzTraP2, band interpolation and search for valleys (40 atoms, 37 bands, 76 irreducible k-points): 3 s on 4 vCPUs (AMD EPYC).", "Together these used 17 vCPU-hours."]}}